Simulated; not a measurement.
{"formula": "Sr2(CO3)2Cl", "space_group": "C2/m", "property": "magnetic ground state among collinear orders", "method": {"name": "r²SCAN", "program": "dft", "known_error": "On oxides and halides that come out as metals without a U in our tests, it told rightly whether a magnet has a net moment or is an antiferromagnet in 25 of 44, and gave moments to 32 of 38 that have no magnetic order. Its competing phases and elements may have used any of our builds. Put on one zero, their energies agreed within 0.13 meV per atom in nine of ten, but about one magnetic run in fifty ended in another state."}, "notes": ["The moments are spins alone, and a site's is that within a sphere whose radius is about 0.4 of its atom's shortest bond.", "A label such as O1 counts that element's sites, in the structure's order.", "Without a U, r²SCAN can turn an insulating oxide or halide with moments into a metal.", "r²SCAN can give a metal moments that are too large, or that the real one lacks, and can choose the wrong order."], "caution": "Some of these results are doubtful; see the notes after them.", "values": {"magnetic_order": "ferromagnetic", "kind_of_order_is_decided_in_this_method": false, "net_moment_μB_per_formula_unit": 1.0, "magnetisation_T": 0.073, "site_moments_μB": {"O1": 0.07, "O2": 0.12}, "spin_polarisation_at_fermi_level_percent": -100, "whole_band_gap_of_the_insulating_spin_eV": 6.2, "list_of_orders": [{"order": "parallel spins", "energy_meV_per_magnetic_atom": 0}, {"order": "no moments", "energy_meV_per_magnetic_atom": 25}]}, "structure": {"cell": {"a": 8.847, "b": 8.437, "c": 4.505, "beta": 109.21}, "sites": [["Sr", "4g", 0, 0.2504, 0], ["C", "4i", 0.3205, 0, 0.3923], ["O", "4i", 0.3906, 0, 0.6868], ["O", "8j", 0.2135, 0.3688, 0.7583], ["Cl", "2c", 0, 0, 0.5]], "relaxed_in": "r²SCAN", "starting_structure": "a calculated one from the Alexandria database"}, "ground_state": {"method": "r²SCAN", "program": "dft", "energy_above_hull_meV_per_atom": 81}, "notes_on_the_results": {"notes": ["By their coarse meshes of k-points, the list's energies can be several meV off.", "The polarisation is averaged over about 0.1 eV, and is negative since it favours the minority spin.", "The magnetic order is undecided, since a rougher run with opposed spins, which are slight within the atomic spheres, ended near or below parallel spins and wasn't followed up. The values are for the lowest of the other states.", "No state is clearly lower than this one, of those found from seven collinear starts. The list's distances and energies, per O, are from rougher runs with fewer k-points, on the structure relaxed from parallel spins. With the two compared states relaxed and with the full k-points, the best other state lies 25 meV per O higher. One rougher run, whose opposed spins are slight within the atomic spheres, ended 1.7 meV per O above parallel spins, and isn't counted among the other states. So parallel spins may lead by less or not at all.", "The ground state's Fermi level lies about 0.1 eV above a gap of about 0.4 eV, with 1 electron between them for every 11 atoms, and about 0.3 eV below a gap of about 5.3 eV, with 1 hole between them for every 11 atoms. It is a half-metal, with its gap in the majority spin."]}}